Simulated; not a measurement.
{"formula": "Ca2AlGe2", "space_group": "C2/m", "property": "electric field gradients and quadrupole couplings", "method": {"name": "r²SCAN", "program": "dft", "known_error": "In our tests on 74 crystals, 83 quadrupole couplings of various elements lay typically 10% from the measured ones, and within 25% four times in five, though small ones can be far off."}, "notes": ["The gradients are for atoms at rest. Vzz is the tensor's principal value of largest size. A coupling is the size of eQVzz/h, for the isotope's tabulated quadrupole moment Q (Stone, IAEA, INDC(NDS)-0833, 2021). A site's number counts its element's sites in the structure's order."], "caution": "Some of these results are doubtful; see the notes after them.", "structure": {"cell": {"a": 11.461, "b": 4.379, "c": 10.351, "beta": 117.52}, "sites": [["Ca", "4i", 0.0073, 0, 0.1724], ["Ca", "4i", 0.1754, 0, 0.6007], ["Al", "4i", 0.2994, 0, 0.1431], ["Ge", "4i", 0.3362, 0, 0.9173], ["Ge", "4i", 0.4745, 0, 0.6123]], "relaxed_in": "r²SCAN", "starting_structure": "a calculated one from the Alexandria database"}, "values": {"sites": {"Ca1": {"Vzz_1e21_V_per_m2": 1.69, "asymmetry": 0.37, "isotope": "43Ca", "quadrupole_coupling_size_MHz": 1.67, "highest_NQR_line_MHz": 0.353}, "Ca2": {"Vzz_1e21_V_per_m2": -1.93, "asymmetry": 0.02, "isotope": "43Ca", "quadrupole_coupling_size_MHz": 1.9, "highest_NQR_line_MHz": 0.407}, "Al": {"Vzz_1e21_V_per_m2": 0.47, "asymmetry": 0.67, "Vzz_axis": "towards a neighbouring Ge", "isotope": "27Al", "quadrupole_coupling_size_MHz": 1.67, "highest_NQR_line_MHz": 0.466}, "Ge1": {"Vzz_1e21_V_per_m2": -3.7, "asymmetry": 0.33, "isotope": "73Ge", "quadrupole_coupling_size_MHz": 17.5, "highest_NQR_line_MHz": 2.89}, "Ge2": {"Vzz_1e21_V_per_m2": -12.6, "asymmetry": 0.77, "isotope": "73Ge", "quadrupole_coupling_size_MHz": 59.6, "highest_NQR_line_MHz": 9.45}}}, "ground_state": {"method": "r²SCAN", "program": "dft", "energy_above_hull_meV_per_atom": 50, "magnetic_order": "none"}, "notes_on_the_results": {"notes": ["By Löwdin's projections, Al's p orbital along the axis of Vzz holds 0.68 electrons, and the two across it 0.69 each on average. These counts move charge from anions to cations, so they compare only between sites with like neighbours, and to about 0.03 electron. In our tests an imbalance of under 0.2 electron followed the gradient poorly.", "At Ca1, Ca2, Ge1 and Ge2, a coarser mesh of k-points may change the gradient by up to a quarter, or by 0.04 × 10²¹ V/m² where it is small."]}, "run_times": {"this_property": ["r²SCAN single point with electric field gradients, 2 runs (10 atoms): 23 s (882 k-points) and 34 s (1,920 k-points) on 16 vCPUs (AMD EPYC).", "r²SCAN single point (10 atoms, 432 k-points): 10 s on 16 vCPUs (AMD EPYC).", "Together these used 18 vCPU-minutes."]}}